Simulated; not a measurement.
{"formula": "AlTiN2", "space_group": "P4/mmm", "property": "phonon spectrum", "method": {"name": "harmonic phonons by finite displacements in r²SCAN", "program": "The DFT code for the forces and phonopy 4.13 for the interpolation, with our own scripts for the force constants and sums", "known_error": "In our tests on crystals that r²SCAN makes metals without moments, the entropy at 298 K was typically 2% from the measured one and at worst 13% too low (13 crystals), the highest optical frequency at Γ, without any longitudinal shift, typically 4% and at worst 14% (14), and the zone's boundary wasn't tested."}, "notes": ["The force constants are from frozen waves at 10 distinct wavevectors, on a superlattice that is at least 11 Å across.", "The electrons are smeared by 0.15 eV, which weakens any anomaly that comes from the Fermi surface.", "The sums over the modes are given whether or not the crystal survives to each temperature, and leave out anharmonicity, thermal expansion and the electrons' part.", "The k-points can move a metal's low modes far: in our tests a denser mesh raised one by half in one metal, and made a large imaginary one real in another.", "An instability that the Fermi surface causes between the calculated wavevectors could be missed, as could a weak one to a uniform strain.", "The Debye temperature is that of a Debye spectrum with the same mean frequency, and can lie far from the usual one, which rests on the sound waves.", "The dispersion's lines are in the reciprocal axes of the conventional cell, and run from Γ up to the wave that doubles the primitive cell. A point with * is interpolated, which is least sure for the lowest branches, and can make a real mode imaginary."], "caution": "The crystal's structure or ground state is in some doubt; see the notes after the results.", "structure": {"cell": {"a": 2.927, "c": 4.204}, "sites": [["Al", "1a", 0, 0, 0], ["Ti", "1d", 0.5, 0.5, 0.5], ["N", "1b", 0, 0, 0.5], ["N", "1c", 0.5, 0.5, 0]], "relaxed_in": "r²SCAN", "starting_structure": "an ordered model of a disordered alloy, made by putting other elements into a structure from the Materials Project or the Crystallography Open Database and relaxing it with the learned potential PET-OMat"}, "values": {"has_imaginary_modes": false, "highest_frequency_cm-1": 698, "optical_frequencies_at_gamma_cm-1": [286, 286, 348, 416, 455, 455, 600, 600, 620], "frequencies_at_zone_boundary_cm-1": {"R": [98, 215, 248, 248, 324, 397, 422, 535, 616, 635, 648, 698], "Z": [201, 201, 242, 242, 267, 314, 438, 438, 504, 597, 597, 633], "X": [224, 227, 237, 272, 299, 398, 442, 461, 584, 613, 619, 649], "M": [269, 269, 273, 299, 377, 377, 414, 560, 560, 606, 650, 650], "A": [298, 298, 300, 324, 364, 364, 440, 566, 566, 647, 647, 647]}, "dispersion_cm-1": {"(ζ, 0, 0)": {"ζ = 0": [0, 0, 0, 286, 286, 348, 416, 455, 455, 600, 600, 620], "ζ = 1/8*": [92, 96, 167, 287, 324, 346, 426, 449, 498, 611, 616, 620], "ζ = 1/4*": [158, 177, 272, 282, 337, 382, 431, 441, 572, 613, 625, 640], "ζ = 3/8*": [199, 239, 262, 264, 317, 408, 435, 445, 595, 612, 621, 649], "ζ = 1/2": [224, 227, 237, 272, 299, 398, 442, 461, 584, 613, 619, 649]}, "(ζ, ζ, 0)": {"ζ = 0": [0, 0, 0, 286, 286, 348, 416, 455, 455, 600, 600, 620], "ζ = 1/8*": [128, 150, 197, 313, 319, 343, 432, 477, 504, 614, 618, 624], "ζ = 1/4": [221, 224, 269, 321, 336, 342, 442, 512, 566, 602, 614, 646], "ζ = 3/8*": [265, 267, 272, 301, 366, 369, 424, 544, 572, 603, 639, 659], "ζ = 1/2": [269, 269, 273, 299, 377, 377, 414, 560, 560, 606, 650, 650]}, "(0, 0, ζ)": {"ζ = 0": [0, 0, 0, 286, 286, 348, 416, 455, 455, 600, 600, 620], "ζ = 1/8*": [63, 63, 92, 283, 283, 350, 426, 453, 453, 600, 600, 622], "ζ = 1/4*": [122, 122, 172, 273, 273, 347, 447, 447, 456, 599, 599, 627], "ζ = 3/8*": [173, 173, 235, 257, 257, 331, 441, 441, 489, 598, 598, 631], "ζ = 1/2": [201, 201, 242, 242, 267, 314, 438, 438, 504, 597, 597, 633]}}, "density_of_states": {"bin_width_cm-1": 40, "percent_of_modes": [0, 0, 0, 1, 4, 7, 12, 7, 9, 6, 11, 4, 3, 2, 4, 19, 8, 1]}, "mean_frequency_cm-1": 426, "mean_frequency_by_element_cm-1": {"Al": 323, "Ti": 289, "N": 546}, "debye_temperature_of_the_mean_frequency_K": 817, "widest_gap_cm-1": 0, "zero_point_energy_meV_per_atom": 79.2, "vibrational_free_energy_meV_per_atom": {"50 K": 79, "100 K": 79, "200 K": 74, "298 K": 64, "600 K": -2, "1000 K": -144}, "vibrational_entropy_J_per_K_mol_atoms": {"50 K": 0.2, "100 K": 1.6, "200 K": 7.3, "298 K": 13.4, "600 K": 27.7, "1000 K": 39.7}, "isochoric_heat_capacity_J_per_K_mol_atoms": {"50 K": 0.6, "100 K": 4.4, "200 K": 12.6, "298 K": 17.6, "600 K": 22.7, "1000 K": 24.1}, "isochoric_specific_heat_at_298_K_J_per_g_K": 0.683, "mean_on_site_force_constant_N_per_m": {"Al": 179, "Ti": 266, "N": 258}, "rms_displacement_along_one_axis_at_298_K_Å": {"Al": 0.062, "Ti": 0.053, "N": 0.057}, "rms_displacement_along_one_axis_at_0_K_Å": {"Al": 0.046, "Ti": 0.037, "N": 0.049}, "rms_displacement_by_axis_at_298_K_Å": {"Al": {"c": 0.067, "perpendicular to c": 0.06}, "Ti": {"c": 0.053, "perpendicular to c": 0.053}, "N": {"c": 0.06, "perpendicular to c": 0.056}}}, "ground_state": {"method": "r²SCAN", "program": "dft", "energy_above_hull_meV_per_atom": 267, "magnetic_order": "none"}, "notes_on_the_results": {"notes": ["The zone's boundary is listed only where a wave doubles the cell. The softest mode there has 63% of its kinetic energy on Ti and 37% on Al.", "The spectrum has no gap wider than 6 cm⁻¹.", "The remaining notes are on the crystal's structure and ground state.", "Another structure of this formula, one from the Materials Project in space group R-3m, lies 50 meV per atom below the crystal."]}, "run_times": {"this_property": ["r²SCAN single point (4 atoms, 4,000 k-points): 14 s on 4 vCPUs (AMD EPYC).", "r²SCAN single point, 29 runs: from 12 s (4 atoms, 4,000 k-points) to 55 s (16 atoms, 1,000 k-points) on 16 vCPUs (AMD EPYC), summing to 13 min.", "phonopy, phonon spectrum and thermal properties from given force constants (4 atoms): 2 s on 4 vCPUs (AMD EPYC).", "phonopy, phonon density of states from given force constants (4 atoms): 1 s on 4 vCPUs (AMD EPYC).", "phonopy, phonon dispersion from given force constants (4 atoms): 2 s on 4 vCPUs (AMD EPYC).", "Together these used 3.4 vCPU-hours."]}}